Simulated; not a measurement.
{"formula": "Mn3CrO8", "space_group": "R-3m", "property": "magnetic ordering temperature, exchange couplings and magnons", "method": {"name": "r²SCAN+U+rVV10 (U = 1.7 eV on Mn and 1 eV on Cr) fit to collinear orders' energies, with a classical Monte Carlo", "program": "The DFT code and UppASD 6.0.2", "known_error": "On oxides and fluorides with a U it was mostly too low, and came within a quarter of the measured ordering temperature for 7 of 9 in our first test but only 1 of 11 in a second, where it gave 0.1 to 2 times the measured one, and it was far too high for a ferromagnetic iodide."}, "notes": ["These values belong to the calculated collinear order, which may well not be the real one, and another order would have others.", "The couplings are from the energies of collinear orders, with the relaxed crystal held. 23 runs were made, in cells of up to 24 atoms. The k-meshes have 72 to 175 points.", "The Curie–Weiss temperature is much rougher than an ordering temperature, and can have the wrong sign where couplings compete.", "A coupling's neighbours are the number of such pairs that an atom of its first site has, on average.", "With a U the couplings and magnons may still be too strong. Classical spins order too low, which can hide that in the temperature.", "The remaining notes are on the crystal's structure and ground state.", "In our tests on oxides, the gap in r²SCAN with a U missed measured ones by 0.5 eV on average, and was about as often too wide as too narrow.", "r²SCAN+U+rVV10 can choose the wrong magnetic order, or give one to a crystal that really has none."], "caution": "Some of these results are doubtful; see the notes after them.", "structure": {"cell": {"a": 5.744, "c": 13.197}, "sites": [["Mn", "9d", 0.5, 0, 0.5], ["Cr", "3b", 0, 0, 0.5], ["O", "6c", 0, 0, 0.2384], ["O", "18h", 0.1659, 0.8341, 0.0955]], "relaxed_in": "r²SCAN+U+rVV10 (U = 1.7 eV on Mn and 1 eV on Cr)", "starting_structure": "a calculated one from the Alexandria database"}, "values": {"curie_temperature_K": null, "mean_field_temperature_K": 257, "curie_weiss_temperature_K": 238, "model_keeps_the_order": null, "magnon_bandwidth_meV": null, "mean_spins_with_what_they_induce_μB": {"Mn": 3.0, "Cr": 2.0}, "chief_couplings": [{"pair": "Mn–Mn", "distance_Å": 2.87, "neighbours": 4, "J_meV": 10.4}, {"pair": "Mn–Mn", "distance_Å": 5.51, "neighbours": 2, "J_meV": -0.37}, {"pair": "Mn–Mn", "distance_Å": 5.74, "neighbours": 4, "J_meV": -1.5}, {"pair": "Mn–Cr", "distance_Å": 2.87, "neighbours": 2, "J_meV": 12.6}, {"pair": "Mn–Cr", "distance_Å": 4.97, "neighbours": 2, "J_meV": 1.1}, {"pair": "Cr–Cr", "distance_Å": 5.51, "neighbours": 6, "J_meV": 0.3}, {"pair": "Cr–Cr", "distance_Å": 5.74, "neighbours": 6, "J_meV": -1.0}]}, "ground_state": {"method": "r²SCAN+U+rVV10", "program": "dft", "energy_above_hull_meV_per_atom": 119, "magnetic_order": "ferromagnetic", "kind_of_order_is_decided_in_this_method": false}, "notes_on_the_results": {"notes": ["They are fitted to E = −Σ J e·e over pairs of unit vectors, so a positive J favours parallel spins. There are 14 couplings, out to 6.2 Å, which take in those of longer bonds. Of the couplings, 7 are too small to tell from none, and taken as none. The fit misses the energies by 0.14 meV per spin, where those energies span 48 meV per spin.", "All of one atom's couplings add up to: Mn +62.2, Cr +77.8 meV.", "Cooled in UppASD, the model ends in another collinear order, 0.11 meV per spin below this order. That gain is 0.3% of the cooled state's energy. In that state the Mn–Mn pairs at 5.51 Å that are parallel in this order have a mean cosine of −1.00, and the Cr–Cr pairs at 5.51 Å that are parallel in this order have a mean cosine of −1.00. The gain is under twice what the fit misses its own energies by, so it doesn't show which state is really lower.", "In a classical Monte Carlo (UppASD) the cooled state orders at 112 K, against 257 K in mean field. Since that state isn't the collinear order that was calculated, only the mean-field figure, which is nearly the same for both, is given as a value. In one direction its order has next to no stiffness, since its layers or chains are hardly coupled or since couplings cancel, and a lone layer or chain of such spins never quite orders. So the Monte Carlo's figure is only an estimate: the temperature at which the order spreads across the finite sample that was simulated, or across one of its layers. Whether and where the real crystal orders would depend on its anisotropy and on quantum fluctuations, which are left out.", "With the same couplings, quantum spins that all had one S would have mean-field and Curie–Weiss temperatures (S + 1)/S times as large as these classical ones. But the model's moments differ in size, and if the real spins do too, no such factor holds.", "The remaining notes are on the crystal's structure and ground state.", "Another structure of this formula, one from the Materials Project in space group P6_3mc, lies 44 meV per atom below the crystal.", "The magnetic order is undecided, since the lowest states are too close to rank with confidence.", "The gap depends on the order: in r²SCAN+U+rVV10 and on the same k-points, another state, with opposed spins and no net moment, has a gap that is 0.10 eV wider."]}, "run_times": {"this_property": ["r²SCAN+U+rVV10 single point, 2 runs (12 atoms, 175 k-points, spin-polarised): 18 to 20 s each on 4 vCPUs (Intel Xeon).", "r²SCAN+U+rVV10 single point, 21 runs (spin-polarised): from 6 s (24 atoms, 108 k-points) to 90 s (24 atoms, 75 k-points) on 16 vCPUs, summing to 8.3 min.", "UppASD, classical Heisenberg Monte Carlo temperature scan with the model's ground state (4 spins and 33 couplings per cell, supercells of some thousands of spins): 73 s on 16 vCPUs (AMD EPYC).", "Together these used 2.6 vCPU-hours."]}}